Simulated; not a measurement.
{"formula": "Y3Pt8Ag", "space_group": "R3m", "property": "relaxed structure and formation energy", "method": {"name": "r²SCAN", "program": "our DFT code", "known_error": "On alloys and other crystals with few anions or none in our tests, it missed measured formation enthalpies by 0.05 eV per atom and volumes by 1.5% on average. Its competing phases and elements may have used any of our builds. Put on one zero, their energies agreed within 0.13 meV per atom in nine of ten, but about one magnetic run in fifty ended in another state."}, "notes": ["A learned potential took the relaxation's first steps, and DFT finished it. No distortion of lower symmetry was looked for, except any that an order of spins or orbitals brings, so the crystal may be unstable against one.", "The values with spin–orbit coupling rest on a further run, with no atom moved. All the others leave it out. In our tests on six compounds, our DFT code and VASP differed by 0.01 eV per atom on average in the coupling's effect on the formation energy.", "The hull is built from a list of measured and predicted phases of these elements, in the same method. Most of those were relaxed by a learned potential and then loosely by DFT, which in a few left the potential's cell as it was.", "In our tests the cohesive energies of 22 transition metals missed by 0.4 eV per atom on average, and a compound carries its elements' errors in proportion.", "The states at the Fermi level are averaged over about 0.1 eV.", "A label such as Y1 counts that element's sites, in the structure's order.", "The formation energy is relative to hcp Y (ferromagnetic in r²SCAN, unlike the real metal; the moments lower that metal by about 40 meV per Y atom), fcc Pt and fcc Ag.", "Our list of phases has no other structure of this formula, so none was compared."], "structure": {"cell": {"a": 5.366, "c": 26.394}, "sites": [["Y", "3a", 0, 0, 0], ["Y", "3a", 0, 0, 0.13], ["Y", "3a", 0, 0, 0.5182], ["Pt", "3a", 0, 0, 0.3198], ["Pt", "3a", 0, 0, 0.8199], ["Pt", "9b", 0.1665, 0.8335, 0.4042], ["Pt", "9b", 0.1682, 0.8318, 0.9026], ["Ag", "3a", 0, 0, 0.637]], "relaxed_in": "r²SCAN", "before_relaxation": {"source": "a calculated one from the Alexandria database", "space_group": "R3m", "cell": {"a": 5.415, "c": 26.482}, "sites": [["Y", "3a", 0, 0, 0], ["Y", "3a", 0, 0, 0.1299], ["Y", "3a", 0, 0, 0.5177], ["Pt", "3a", 0, 0, 0.3195], ["Pt", "3a", 0, 0, 0.8196], ["Pt", "9b", 0.1664, 0.8336, 0.4039], ["Pt", "9b", 0.1682, 0.8318, 0.9021], ["Ag", "3a", 0, 0, 0.6369]]}}, "values": {"formation_energy_eV_per_atom": -1.006, "energy_above_hull_meV_per_atom": 2, "cohesive_energy_eV_per_atom": 6.06, "band_gap_eV": 0.0, "states_at_fermi_level_per_eV_per_atom": 0.53, "unenhanced_sommerfeld_coefficient_mJ_per_K2_per_mol_of_atoms": 1.24, "density_g_per_cm3": 14.65, "volume_Å3_per_atom": 18.28, "magnetic_order": "none", "formation_energy_with_spin_orbit_eV_per_atom": -0.989, "band_gap_with_spin_orbit_eV": 0.0, "states_at_fermi_level_with_spin_orbit_per_eV_per_atom": 0.58, "dimensions_of_bonding": 3, "is_polar": true, "nearest_neighbours_Å": {"Pt–Pt": 2.66, "Y–Pt": 3.0, "Pt–Ag": 3.07}, "neighbours": {"Y1": "12 Pt (3 at 3.01, 3 at 3.12 and 6 at 3.27 Å), 3 Ag at 3.20 Å and 1 Y at 3.43 Å", "Y2": "12 Pt (6 at 3.10, 3 at 3.16 and 3 at 3.19 Å) and 4 Y (3 at 3.42 and 1 at 3.43 Å)", "Y3": "12 Pt (6 at 3.00, 3 at 3.21 and 3 at 3.38 Å), 1 Ag at 3.14 Å and 3 Y at 3.42 Å", "Pt1": "6 Pt (3 at 2.70 and 3 at 2.71 Å), 3 Y at 3.12 Å and 3 Ag at 3.13 Å [icosahedron]", "Pt2": "6 Pt (3 at 2.67 and 3 at 2.68 Å) and 6 Y (3 at 3.16 and 3 at 3.21 Å) [icosahedron]", "Pt3": "6 Pt at 2.67 to 2.71 Å, 1 Ag at 3.07 Å and 5 Y (2 at 3.10, 2 at 3.27 and 1 at 3.38 Å) [icosahedron]", "Pt4": "6 Pt at 2.66 to 2.71 Å, 4 Y (2 at 3.00, 1 at 3.01 and 1 at 3.19 Å) and 2 Ag at 3.22 Å [icosahedron]", "Ag": "12 Pt (3 at 3.07, 3 at 3.13 and 6 at 3.22 Å) and 4 Y (1 at 3.14 and 3 at 3.20 Å)"}, "lowest_mixture_of_other_formulas": [{"formula": "YPt3", "space_group": "Pm-3m", "share_of_atoms": 0.667, "formation_energy_eV_per_atom": -1.057, "structure_is_from": "the Materials Project"}, {"formula": "YPt2", "space_group": "Cmcm", "share_of_atoms": 0.25, "formation_energy_eV_per_atom": -1.216, "structure_is_from": "our own calculations"}, {"formula": "Ag", "share_of_atoms": 0.083}], "energy_above_that_mixture_meV_per_atom": 2}, "notes_on_the_results": {"notes": ["The YPt₂ in the mixture lies 45 meV per atom below a measured form, which is in space group Fd-3m (COD 2310882).", "The relaxed crystal is itself among the listed phases, one from Alexandria.", "No lower state came from starting with parallel spins."]}, "run_times": {"relaxation_and_ground_state": ["The learned potential PET-MAD, first guess at the structure, which DFT may not use (12 atoms): 13 s on 4 vCPUs (AMD EPYC).", "Our DFT code, r²SCAN single point, 5 runs (12 atoms): from 13 s (196 k-points, light settings) to 37 s (500 k-points) on 4 vCPUs (AMD EPYC), summing to 2.0 min.", "Our DFT code, r²SCAN relaxation (12 atoms, 196 k-points, 4 steps): 15 s on 16 vCPUs (AMD EPYC).", "Our DFT code, r²SCAN single point with band energies (12 atoms, 242 k-points, bands at 98 k-points): 14 s on 16 vCPUs (AMD EPYC).", "Our DFT code, r²SCAN single point with density of states (12 atoms, 108 k-points, 864-point k-mesh for the density of states): 12 s on 16 vCPUs (AMD EPYC).", "Our DFT code, r²SCAN+SOC single point with density of states (12 atoms, 108 k-points, 864-point k-mesh for the density of states): 47 s on 16 vCPUs (AMD EPYC).", "Together these used 32 vCPU-minutes."]}}